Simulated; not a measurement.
{"formula": "La3Ni2Sn7", "space_group": "Cmmm", "property": "Mössbauer parameters", "of": {"nucleus": "119Sn"}, "method": {"name": "r²SCAN", "program": "dft", "known_error": "In our tests its isomer shifts missed 27 measured ones by 0.12 mm/s on average, and its splittings were typically a quarter off, and too large for tin(II)."}, "notes": ["The parameters are for atoms at rest. Velocities are for the γ ray of 23.87 keV. The splitting has the sign of eQVzz, for the excited level's tabulated quadrupole moment Q of −132 mb (Stone, IAEA, INDC(NDS)-0833, 2021). A site's number counts its element's sites in the structure's order.", "The isomer shift is against CaSnO₃ or SnO₂, from the density at the nucleus by a straight line that is fitted to the measured shifts of 27 sites. How well it ranks similar crystals hasn't been tested.", "Spin–orbit coupling is left out, which can move the gradients at and beside Sn. In our tests it moved some heavy elements' by next to nothing, and Bi's in Bi₂Se₃ by over half."], "structure": {"cell": {"a": 4.621, "b": 27.708, "c": 4.645}, "sites": [["La", "2a", 0, 0, 0], ["La", "4j", 0, 0.3153, 0.5], ["Ni", "4i", 0, 0.1277, 0], ["Sn", "2c", 0.5, 0, 0.5], ["Sn", "4i", 0, 0.2183, 0], ["Sn", "4i", 0, 0.4101, 0], ["Sn", "4j", 0, 0.0898, 0.5]], "relaxed_in": "r²SCAN", "starting_structure": "a calculated one from the Materials Project"}, "values": {"sites": {"Sn1": {"isomer_shift_mm_per_s": 2.47, "quadrupole_splitting_mm_per_s": -1.65, "Vzz_1e21_V_per_m2": 19.9, "asymmetry": 0.07, "Vzz_axis": "along b"}, "Sn2": {"isomer_shift_mm_per_s": 1.88, "quadrupole_splitting_mm_per_s": -1.09, "Vzz_1e21_V_per_m2": 12.2, "asymmetry": 0.7, "Vzz_axis": "along a"}, "Sn3": {"isomer_shift_mm_per_s": 2.07, "quadrupole_splitting_mm_per_s": -1.72, "Vzz_1e21_V_per_m2": 20.8, "asymmetry": 0.02, "Vzz_axis": "along c"}, "Sn4": {"isomer_shift_mm_per_s": 2.07, "quadrupole_splitting_mm_per_s": -1.57, "Vzz_1e21_V_per_m2": 18.9, "asymmetry": 0.09, "Vzz_axis": "along a"}}, "mean_isomer_shift_mm_per_s": 2.07}, "ground_state": {"method": "r²SCAN", "program": "dft", "energy_above_hull_meV_per_atom": 0, "magnetic_order": "none"}, "notes_on_the_results": {"notes": ["By Löwdin's projections, Sn1's valence shell holds 1.49 s and 2.47 p electrons, of which the p orbital along the axis of Vzz holds 0.69 electrons, and the two across it 0.89 each on average; Sn3's valence shell holds 1.45 s and 2.73 p electrons, of which the p orbital along the axis of Vzz holds 0.77 electrons, and the two across it 0.98 each on average; Sn4's valence shell holds 1.46 s and 2.72 p electrons, of which the p orbital along the axis of Vzz holds 0.78 electrons, and the two across it 0.97 each on average. These counts move charge from anions to cations, so they compare only between sites with like neighbours, and to about 0.03 electron. In our tests such counts followed large changes of a gradient, but not always those of about 10%. In a few test crystals an s electron was worth about +3.6 mm/s of shift, and a p electron −0.4."]}, "run_times": {"this_property": ["r²SCAN single point with electric field gradients, 2 runs (12 atoms): 15 s (432 k-points) and 24 s (630 k-points) on 16 vCPUs (AMD EPYC).", "r²SCAN single point (12 atoms, 432 k-points): 22 s on 16 vCPUs (AMD EPYC).", "Together these used 16 vCPU-minutes."]}}